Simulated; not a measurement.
{"material": "amorphous In₆₁Sn₃₉ oxide", "family": "amorphous oxide semiconductors", "design": {"base": "In", "second": "Sn", "second_percent": 39, "third": null, "third_percent": 0, "fourth": null, "fourth_percent": 0}, "nominal_atomic_percent": {"In": 22.63, "O": 62.89, "Sn": 14.47}, "method": "One cell of this glass, which learned potentials quenched from the melt and DFT then relaxed. One cell's values scatter about the glass's. Springs kept the hot anions from pairing. So fast a quench leaves more disorder than a real glass has, and the composition may really crystallise or unmix. VASP then calculated the cells in r²SCAN+rVV10 at one k-point, without spin. A cell counts as relaxed if no force is over 0.15 eV/Å. A learned potential proposes how the ions follow a strain or a field, and directions in which it slides are pinned. That can leave one cell's modulus a fifth too high. The moduli are Voigt's averages, an upper bound. Neighbours are counted within 1.32 times the cation's usual distance to its three nearest anions, and their means are over the cations. The mean bond length averages each kind of bond's median. The formation energy is from the elements' crystals and molecules, whose runs had their own cutoff and k-meshes, with no correction. The electrons' responses are plain r²SCAN's. The spectrum is of independent electrons on a finer mesh, with the empty bands raised by HSE06's shift. Tauc's line is fitted where α is 30,000 to 200,000 per cm, and no gap is given where it ends well below the cells' lowest transitions. The index is at 633 nm, from ε∞ in a finite field, with that spectrum's dispersion.", "check_against_measurements": {"summary": "Against measurements on dense films and bulk glasses of oxides and oxynitrides, this method's mean error, and its root-mean-square error in a change, were: density 1% low and 5% (45 cases); Young's modulus 18% low and 21% (29 cases); index 1% high and 3% (34 cases); dielectric constant κ 3% low and 37% (76 cases); Tauc gap 13% low and 23% (31 cases, and 1 with no value). Over amorphous materials of all sorts, they were 1% high and 2% for 50 bond lengths, and 1% high and 13% for 53 coordination numbers. No formation energy or thermal conductivity was compared.", "properties": {"density": {"bar": "met", "least_change_taken_as_resolved": "12%"}, "Young's modulus": {"bar": "missed, with an error in a change of 21% (23% among films), against a bar of 11% and 64% for predicting no change", "least_change_taken_as_resolved": "26%"}, "refractive index": {"bar": "missed, with an error in a change of 4.1% among films, against a bar of 3.5% and 19% for predicting no change", "least_change_taken_as_resolved": "7%"}, "dielectric constant κ": {"bar": "missed, with an error in a change of 37% (45% among films), against a bar of 15% and 90% for predicting no change", "least_change_taken_as_resolved": "57%"}, "mean bond length": {"bar": "missed, with an error in a change of 2.7% among films, against a bar of 2% and 22% for predicting no change", "least_change_taken_as_resolved": "4%"}, "mean coordination number": {"bar": "missed, with an error in a change of 13% (15% among films), against a bar of 10% and 69% for predicting no change", "least_change_taken_as_resolved": "17%"}}}, "atoms_in_the_cell": {"In": 22, "O": 61, "Sn": 14}, "density_g_per_cm3": 6.876, "youngs_modulus_gpa": 121.398, "mean_coordination": 5.778, "mean_bond_length_angstrom": 2.126, "formation_energy_ev_per_atom": -1.798, "bulk_modulus_gpa": 121.083, "shear_modulus_gpa": 45.539, "failures": [], "structure_from_the_learned_potential": {"cubic_cell_side_angstrom": 10.785, "positions_angstrom": {"In": [[10.678, 3.124, 0.481], [6.275, 5.891, 7.601], [2.777, 1.11, 9.593], [5.522, 9.653, 7.883], [1.03, 4.724, 3.26], [8.366, 4.557, 9.367], [2.941, 1.92, 1.903], [5.225, 7.062, 10.158], [8.209, 7.92, 9.922], [6.012, 2.492, 0.641], [3.361, 4.708, 6.999], [7.856, 0.165, 2.603], [9.947, 8.012, 2.985], [8.262, 0.751, 5.957], [8.165, 0.945, 9.735], [5.211, 10.674, 4.491], [4.939, 9.879, 1.004], [0.161, 1.801, 3.921], [3.311, 4.305, 10.228], [7.861, 8.364, 6.058], [6.846, 7.633, 2.577], [0.7, 7.317, 5.856]], "O": [[4.63, 1.42, 6.065], [1.907, 2.541, 0.125], [1.032, 8.836, 7.383], [0.273, 5.347, 7.13], [6.862, 2.942, 9.478], [6.677, 1.237, 4.067], [10.184, 3.159, 5.724], [5.331, 4.121, 6.721], [3.384, 10.672, 7.914], [7.06, 8.242, 8.17], [9.401, 9.852, 6.448], [0.446, 8.182, 1.186], [4.276, 3.599, 1.224], [3.599, 9.308, 4.886], [4.011, 2.664, 8.825], [1.372, 10.213, 9.778], [9.586, 6.435, 9.576], [1.939, 7.264, 9.661], [10.171, 3.581, 2.57], [2.702, 6.324, 5.792], [1.142, 1.252, 7.783], [10.378, 3.741, 9.163], [2.526, 5.97, 2.737], [6.351, 0.598, 8.565], [2.004, 4.416, 8.612], [6.134, 6.971, 5.861], [9.183, 9.615, 1.715], [10.628, 5.913, 4.377], [7.912, 4.623, 4.367], [9.955, 1.184, 0.158], [8.81, 6.561, 2.031], [4.405, 5.664, 8.742], [6.398, 5.651, 1.859], [4.32, 8.987, 9.836], [6.951, 6.064, 9.647], [4.883, 7.098, 3.461], [8.155, 8.482, 3.977], [7.007, 0.659, 0.696], [9.277, 1.221, 7.977], [7.177, 2.456, 6.307], [1.097, 0.265, 2.132], [3.895, 6.152, 0.641], [0.902, 8.475, 4.065], [3.091, 8.83, 1.741], [9.243, 0.775, 4.072], [4.678, 4.042, 4.061], [9.402, 7.062, 6.265], [2.197, 3.096, 6.276], [6.973, 3.099, 2.432], [1.515, 0.409, 4.943], [3.721, 0.443, 3.095], [8.066, 4.825, 7.331], [6.531, 10.024, 6.015], [9.463, 9.666, 9.661], [6.55, 8.321, 0.484], [1.207, 5.254, 0.376], [4.217, 0.959, 0.389], [6.068, 9.685, 2.751], [4.108, 8.147, 7.332], [8.712, 3.899, 0.471], [1.862, 2.871, 3.379]], "Sn": [[2.237, 9.843, 3.399], [2.126, 7.127, 1.04], [8.25, 4.66, 2.264], [4.531, 5.308, 2.528], [2.644, 8.823, 8.602], [0.494, 3.213, 7.424], [6.402, 3.19, 4.526], [10.533, 10.37, 8.002], [9.317, 5.095, 5.798], [2.702, 1.122, 6.344], [10.764, 10.15, 0.603], [4.276, 7.488, 5.345], [5.729, 2.366, 7.756], [0.578, 5.755, 9.225]]}}, "structure_relaxed_by_dft": {"cubic_cell_side_angstrom": 10.764, "positions_angstrom": {"In": [[10.66, 3.12, 0.488], [6.264, 5.874, 7.582], [2.772, 1.103, 9.576], [5.513, 9.63, 7.871], [1.023, 4.727, 3.245], [8.349, 4.549, 9.359], [2.941, 1.924, 1.9], [5.214, 7.051, 10.132], [8.197, 7.9, 9.927], [6.004, 2.497, 0.638], [3.345, 4.693, 6.977], [7.843, 0.18, 2.585], [9.925, 7.97, 2.972], [8.25, 0.75, 5.93], [8.155, 0.948, 9.707], [5.203, 10.646, 4.483], [4.943, 9.869, 0.998], [0.157, 1.807, 3.908], [3.319, 4.291, 10.201], [7.847, 8.339, 6.054], [6.826, 7.623, 2.569], [0.694, 7.307, 5.84]], "O": [[4.628, 1.425, 6.049], [1.906, 2.539, 0.122], [1.03, 8.816, 7.367], [0.286, 5.323, 7.105], [6.836, 2.948, 9.455], [6.668, 1.24, 4.067], [10.154, 3.141, 5.706], [5.32, 4.116, 6.694], [3.387, 10.645, 7.886], [7.054, 8.225, 8.165], [9.388, 9.829, 6.428], [0.453, 8.175, 1.186], [4.265, 3.599, 1.234], [3.581, 9.289, 4.885], [4.001, 2.65, 8.795], [1.377, 10.184, 9.765], [9.574, 6.422, 9.563], [1.935, 7.246, 9.639], [10.138, 3.577, 2.573], [2.681, 6.305, 5.771], [1.147, 1.24, 7.77], [10.353, 3.728, 9.152], [2.517, 5.979, 2.739], [6.36, 0.595, 8.536], [1.999, 4.389, 8.599], [6.121, 6.952, 5.842], [9.153, 9.581, 1.703], [10.583, 5.916, 4.348], [7.89, 4.619, 4.361], [9.929, 1.184, 0.17], [8.79, 6.546, 1.974], [4.394, 5.635, 8.73], [6.377, 5.64, 1.847], [4.31, 8.976, 9.814], [6.936, 6.047, 9.633], [4.871, 7.091, 3.458], [8.147, 8.419, 3.978], [6.99, 0.66, 0.687], [9.284, 1.236, 7.957], [7.179, 2.459, 6.3], [1.093, 0.273, 2.126], [3.886, 6.144, 0.637], [0.9, 8.456, 4.053], [3.093, 8.822, 1.736], [9.233, 0.76, 4.049], [4.659, 4.057, 4.067], [9.389, 7.046, 6.285], [2.182, 3.086, 6.254], [6.94, 3.095, 2.436], [1.5, 0.407, 4.935], [3.714, 0.455, 3.101], [8.054, 4.81, 7.321], [6.516, 9.994, 6.003], [9.451, 9.644, 9.632], [6.532, 8.312, 0.488], [1.186, 5.247, 0.393], [4.214, 0.965, 0.39], [6.065, 9.672, 2.752], [4.098, 8.109, 7.323], [8.672, 3.857, 0.477], [1.859, 2.878, 3.368]], "Sn": [[2.229, 9.826, 3.39], [2.126, 7.118, 1.039], [8.225, 4.652, 2.258], [4.514, 5.307, 2.524], [2.64, 8.807, 8.584], [0.48, 3.187, 7.412], [6.378, 3.19, 4.53], [10.514, 10.346, 7.98], [9.299, 5.084, 5.788], [2.701, 1.122, 6.322], [10.74, 10.13, 0.604], [4.258, 7.47, 5.337], [5.724, 2.362, 7.736], [0.582, 5.734, 9.206]]}}, "run_times": ["melt and quench on the learned potential PET-MAD-S 1.6 (with VASP's single points, to correct its pressure), 6 runs (97 atoms): 2,542 to 6,738 s each on 16 vCPUs (AMD EPYC, Intel Xeon).", "r²SCAN+rVV10 relaxation in VASP, 6 runs (97 atoms): 563 to 2,269 s each on 16 vCPUs (AMD EPYC).", "r²SCAN response to a field in VASP, 4 runs (97 atoms): 1,902 to 3,291 s each on 16 vCPUs (AMD EPYC, Intel Xeon).", "r²SCAN+rVV10 force constants in VASP, 4 runs (97 atoms): 699 to 1,350 s each on 16 vCPUs (AMD EPYC, Intel Xeon).", "r²SCAN+rVV10 elastic constants in VASP, 6 runs (97 atoms): 1,122 to 2,134 s each on 16 vCPUs (AMD EPYC, Intel Xeon).", "HSE06 levels in VASP, 4 runs (97 atoms): 196 to 470 s each on 16 vCPUs (AMD EPYC, Intel Xeon).", "r²SCAN optical spectrum in VASP, 4 runs (97 atoms): 1,245 to 1,926 s each on 16 vCPUs (AMD EPYC, Intel Xeon)."]}